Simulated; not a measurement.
{"formula": "Sr2LaNp3N8", "space_group": "Cm", "property": "band gap", "method": {"name": "HSE06, without phonons or spin–orbit coupling", "program": "dft", "known_error": "We have no test on such magnets, and in our tests on four magnetic dioxides of actinides HSE06 missed the measured gap by 0.3 eV on average."}, "notes": ["The least direct gap is taken within one spin.", "HSE06 with spin–orbit coupling isn't set up here for magnets.", "Spin–orbit coupling, which is left out, splits a partly filled f shell, and may change this gap markedly.", "Coordinates of k are in the reciprocal axes of the conventional cell.", "The remaining notes are on the crystal's structure and ground state.", "A partly filled 5f shell has several states in r²SCAN, and a calculation can end in one that is up to 0.1 eV per atom above the lowest, with another gap and another ranking of the magnetic orders. In our tests, r²SCAN's volumes for metals with moments on uranium, plutonium or americium ran from 6% too small to 15% too large. An order of the 5f electrons can distort a crystal far more here than it really does: in our tests it strained a cubic one by 3.5%.", "The ground state's moments on neptunium are the spins alone, without the orbital moments that spin–orbit coupling brings. The real moments on neptunium, and their order, may be quite different, and in many such metals they vanish.", "DFT can miss strong correlation in the 5f bands of neptunium, so the real states at the Fermi level may be quite different.", "r²SCAN can give a metal moments that are too large, or that the real one lacks, and can choose the wrong order."], "caution": "Some of these results are doubtful; see the notes after them.", "structure": {"cell": {"a": 11.931, "b": 7.078, "c": 7.159, "beta": 125.61}, "sites": [["Sr", "2a", 0, 0, 0], ["Sr", "2a", 0.377, 0, 0.1413], ["La", "2a", 0.6053, 0, 0.8157], ["Np", "2a", 0.9967, 0, 0.4939], ["Np", "4b", 0.247, 0.2489, 0.4972], ["N", "2a", 0.2118, 0, 0.6851], ["N", "2a", 0.2559, 0, 0.3314], ["N", "2a", 0.7432, 0, 0.6818], ["N", "2a", 0.7805, 0, 0.2991], ["N", "4b", 0.0353, 0.2175, 0.317], ["N", "4b", 0.4639, 0.2802, 0.6861]], "relaxed_in": "r²SCAN", "starting_structure": "a calculated one from the Alexandria database"}, "values": {"band_gap_eV": 1.74, "gap_type": "indirect, but nearly direct", "valence_top_at": "zone-boundary point k = (1, 0, −0.5)", "conduction_bottom_at": "zone-boundary point k = (0.5, 0.5, 0)", "least_direct_gap_eV": 1.77, "least_direct_gap_at": "zone-boundary point k = (0.5, 0.5, 0)", "band_gap_with_spin_orbit_eV": null}, "ground_state": {"method": "r²SCAN", "program": "dft", "energy_above_hull_meV_per_atom": 62, "band_gap_eV": 0.0, "band_gap_with_spin_orbit_eV": 0.0, "magnetic_order": "ferrimagnetic", "kind_of_order_is_decided_in_this_method": false}, "notes_on_the_results": {"notes": ["Both edges belong to the majority spin.", "HSE06's state is the lower of two that were found with the d or f orbitals filled differently, by 6 meV per atom.", "The structure was relaxed as a metal's, since r²SCAN leaves it no gap.", "The remaining notes are on the crystal's structure and ground state.", "The crystal's relaxation began in space group R3m with 14 atoms in the primitive cell, and didn't keep that symmetry.", "The magnetic order is undecided, since the lowest states are too close to rank with confidence.", "The ground state's bands, in r²SCAN, touch or overlap only slightly, and that functional can close a real gap.", "Spin–orbit coupling takes the ground state's density of states at the Fermi level from 0.07 to 0.10 per eV per atom."]}, "run_times": {"this_property": ["HSE06 single point with band energies, 2 runs (14 atoms, 4×4×4 k-mesh, bands at 3 k-points, spin-polarised): 9.0 to 58 min each on 16 vCPUs (Intel Xeon).", "PBEsol+U single point, 4 runs (14 atoms, 12 k-points, spin-polarised): 40 to 69 s each on 4 vCPUs (Intel Xeon), summing to 3.9 min.", "PBEsol+U search for the lowest filling of the orbitals (14 atoms, 12 k-points, spin-polarised, light settings): 2.9 min on 4 vCPUs (Intel Xeon).", "Together these used 18 vCPU-hours."]}}